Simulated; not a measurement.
{"formula": "Ag2BiF6", "space_group": "C2/m", "property": "magnetic ordering temperature, exchange couplings and magnons", "method": {"name": "r²SCAN fit to collinear orders' energies, with a classical Monte Carlo", "program": "The DFT code and UppASD 6.0.2", "known_error": "Our tests had too few crystals with such spins to give its error."}, "notes": ["These values belong to the calculated collinear order, which may well not be the real one, and another order would have others.", "The Curie–Weiss temperature is much rougher than an ordering temperature, and can have the wrong sign where couplings compete.", "A coupling's neighbours are the number of such pairs that an atom of its first site has, on average.", "With the same couplings, quantum spins S would have mean-field and Curie–Weiss temperatures (S + 1)/S times as large as these classical ones.", "The values leave out spin–orbit coupling.", "The remaining notes are on the crystal's structure and ground state.", "r²SCAN can choose the wrong magnetic order, or give one to a crystal that really has none."], "caution": "Some of these results are doubtful; see the notes after them.", "structure": {"cell": {"a": 12.197, "b": 4.108, "c": 7.295, "beta": 125.22}, "sites": [["Ag", "4i", 0.1752, 0, 0.6228], ["Bi", "2a", 0, 0, 0], ["F", "4i", 0.0265, 0, 0.7049], ["F", "4i", 0.2109, 0, 0.3397], ["F", "4i", 0.3804, 0, 0.9551]], "relaxed_in": "r²SCAN", "starting_structure": "a calculated one from the Alexandria database"}, "values": {"curie_temperature_K": null, "mean_field_temperature_K": null, "curie_weiss_temperature_K": 304, "model_keeps_the_order": true, "magnon_bandwidth_meV": null, "mean_spins_with_what_they_induce_μB": {"Ag": 0.5}, "chief_couplings": [{"pair": "Ag–Ag", "distance_Å": 3.55, "neighbours": 1, "J_meV": 78.7}]}, "ground_state": {"method": "r²SCAN", "program": "dft", "energy_above_hull_meV_per_atom": 70, "magnetic_order": "ferromagnetic", "kind_of_order_is_decided_in_this_method": false}, "notes_on_the_results": {"notes": ["Those differ slightly, which adds to the error of any difference between the runs, and can by itself fail a check.", "The couplings are from the energies of collinear orders, with the relaxed crystal held. 19 runs were made, in cells of up to 18 atoms, of which 2 are left out, for moments that changed their sizes or directions. The k-meshes have 60 to 135 points.", "They are fitted to E = −Σ J e·e over pairs of unit vectors, so a positive J favours parallel spins. There are 7 couplings, out to 6.5 Å, which take in those of longer bonds. Of the couplings, 6 are too small to tell from none, and taken as none. The fit misses the energies by 1.6 meV per spin, where those energies span 82 meV per spin. So large a misfit could hide weak couplings that matter, so the results are rough. Divalent silver is like divalent copper, for which KCuF₃ came out over four times too warm, and it has hardly been tested here.", "All of one atom's couplings add up to: Ag +78.7 meV.", "In the model this order is stable against every small turn, so no spiral, canting or other order lies lower.", "In a classical Monte Carlo (UppASD) it is disordered even at a twenty-fifth of the 304 K of mean field, so no ordering temperature or magnons are given. Its couplings of over a twentieth of the strongest join the spins only into small groups.", "The remaining notes are on the crystal's structure and ground state.", "The magnetic order is undecided, since the lowest states are too close to rank with confidence.", "The gap depends on the order: in r²SCAN and on the same k-points, another state, with opposed spins and no net moment, has a gap that is 0.11 eV wider.", "Without a U, the gap in r²SCAN of a compound with moments on an open d shell can be several times too narrow."]}, "run_times": {"this_property": ["r²SCAN single point, 2 runs (9 atoms, 135 k-points, spin-polarised): 15 to 32 s each on 4 vCPUs (Intel Xeon).", "r²SCAN single point, 15 runs (18 atoms, spin-polarised): from 8 s to 25 s (both of those: 60 k-points) on 16 vCPUs, summing to 4.0 min.", "r²SCAN single point, 2 runs (18 atoms, 80 k-points, spin-polarised): 26 to 68 s each on 16 vCPUs.", "UppASD, classical Heisenberg Monte Carlo temperature scan with the model's ground state and spin waves (2 spins and 1 coupling per cell, supercells of some thousands of spins): 8 s on 16 vCPUs (AMD EPYC).", "Together these used 94 vCPU-minutes."]}}